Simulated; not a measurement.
{"formula": "Rb2BiPaO6", "space_group": "Fm-3m", "property": "Bader charges", "method": {"name": "r²SCAN, with Bader's analysis of the density", "program": "our DFT code", "known_error": "In our tests on over 100 crystals, our DFT code's and VASP's mean charges of an element differed by 0.01 e in the median, and by about 0.3 e at most, in perchlorates, where our DFT code's match a calculation with all the electrons."}, "notes": ["A Bader charge is not an oxidation state: in a salt it's usually smaller, and in an alloy it also counts how the atoms share the space.", "Our own script averages the atoms' charges, and gives any maximum of the density on a bond between two like atoms of a non-metal or metalloid to those atoms.", "The values leave out spin–orbit coupling.", "The remaining notes are on the crystal's structure and ground state.", "Few compounds of Pa have been made, so a missing competing phase is likelier than usual.", "Where empty 5f levels set the gap, that in r²SCAN can be far narrower than a hybrid functional's, and we haven't tested it against measurement.", "With spin–orbit coupling a gap in r²SCAN is usually too narrow, so it needn't be nearer the real one than the gap without."], "values": {"mean_charges_e": {"Rb": 0.84, "Bi": 2.59, "Pa": 2.96, "O": -1.21}, "mean_basin_volumes_Å3": {"Rb": 21.7, "Bi": 12.8, "Pa": 15.4, "O": 14.5}}, "structure": {"cell": {"a": 8.588}, "sites": [["Rb", "8c", 0.25, 0.25, 0.25], ["Bi", "4a", 0, 0, 0], ["Pa", "4b", 0.5, 0.5, 0.5], ["O", "24e", 0.2477, 0, 0]], "relaxed_in": "r²SCAN", "starting_structure": "a calculated one from the Alexandria database"}, "ground_state": {"method": "r²SCAN", "program": "our DFT code", "energy_above_hull_meV_per_atom": 0, "magnetic_order": "none"}, "run_times": {"this_property": ["Our DFT code, r²SCAN single point with Bader charges (10 atoms, 6×6×6 k-mesh): 7 s on 4 vCPUs (Intel Xeon)."]}}